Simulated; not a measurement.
{"material": "amorphous Fe₄₆Ni₃₈Hf₁₆", "nominal_atomic_percent": {"Fe": 46.0, "Hf": 16.0, "Ni": 38.0}, "how_its_cells_were_made": "The learned potential PET-OMat-S 1.0 cooled 4 melts of about 100 atoms (starting temperature 1900 to 2000 K) at 15 to 16 K/ps, with its pressure corrected to DFT's, to 45% of their starting temperature, and then to 300 K in a few ps. VASP, in r²SCAN at one k-point, with collinear spin from a ferromagnetic start, then relaxed each glass's atoms and volume at 0 K. So fast a quench leaves more disorder than a real glass has, and the composition may really crystallise or unmix.", "cell": "Number 2 of 4. One cell's values scatter about the glass's.", "atoms_in_the_cell": {"Fe": 46, "Hf": 16, "Ni": 38}, "structure": {"method": "A learned potential's quench, relaxed in r²SCAN by VASP.", "cubic_cell_side_angstrom": 10.876, "positions_angstrom": {"Fe": [[7.36, 7.11, 8.39], [10.43, 2.84, 1.74], [6.18, 6.46, 6.15], [2.67, 5.91, 9.7], [8.0, 2.97, 5.27], [2.23, 5.93, 7.18], [3.65, 1.1, 9.61], [7.3, 8.56, 5.93], [0.59, 6.89, 8.71], [5.57, 8.52, 7.84], [9.32, 4.84, 1.09], [3.85, 5.18, 5.67], [4.54, 6.35, 7.89], [7.59, 3.85, 2.49], [8.39, 8.84, 3.71], [8.22, 5.04, 6.74], [1.96, 9.83, 6.59], [9.9, 3.06, 7.31], [0.9, 7.67, 6.28], [6.21, 10.52, 6.52], [1.65, 0.77, 4.99], [2.75, 1.24, 7.11], [2.93, 5.59, 1.25], [2.91, 3.36, 10.51], [8.02, 6.85, 0.12], [1.29, 2.21, 8.78], [3.72, 10.52, 2.98], [2.07, 3.15, 1.78], [2.86, 8.13, 8.15], [0.24, 9.14, 8.3], [4.88, 7.21, 10.16], [8.66, 6.64, 2.55], [4.76, 5.9, 3.55], [7.0, 8.47, 1.58], [7.22, 5.23, 4.36], [6.43, 5.06, 8.65], [7.15, 4.43, 0.01], [0.94, 4.49, 8.64], [6.49, 7.42, 3.82], [10.11, 1.64, 5.12], [8.02, 9.54, 8.14], [6.3, 6.05, 1.65], [1.91, 10.57, 9.08], [9.52, 8.97, 1.5], [1.23, 1.45, 0.06], [0.77, 4.31, 0.09]], "Hf": [[9.83, 0.51, 9.25], [0.06, 7.67, 3.61], [6.05, 1.39, 3.33], [0.22, 6.91, 0.54], [4.91, 3.64, 1.65], [1.39, 3.39, 6.13], [7.45, 2.67, 8.29], [7.81, 1.95, 0.52], [5.54, 10.75, 0.65], [4.1, 8.23, 5.35], [3.77, 3.72, 8.14], [10.0, 9.7, 5.87], [9.88, 4.5, 4.26], [4.21, 8.12, 1.8], [1.22, 0.32, 2.36], [9.27, 5.28, 9.19]], "Ni": [[4.08, 10.27, 7.58], [5.89, 9.7, 3.57], [3.66, 1.49, 1.22], [3.28, 1.95, 3.56], [2.93, 4.37, 3.62], [7.82, 10.71, 2.24], [6.47, 0.28, 9.11], [8.9, 6.9, 5.15], [5.5, 2.54, 10.1], [10.6, 5.53, 6.7], [9.43, 8.3, 9.77], [5.07, 1.61, 7.69], [4.33, 9.47, 9.73], [9.44, 7.56, 7.39], [0.45, 9.7, 10.85], [1.95, 9.28, 4.28], [8.56, 0.85, 6.9], [6.23, 1.77, 5.77], [8.78, 1.84, 3.13], [4.15, 0.19, 5.25], [0.9, 2.76, 3.74], [9.97, 10.59, 3.49], [0.75, 5.18, 2.52], [9.88, 2.9, 10.07], [2.85, 10.26, 0.55], [8.16, 10.23, 10.79], [5.88, 4.04, 6.54], [7.86, 0.12, 4.73], [4.79, 4.93, 10.35], [9.89, 0.57, 1.09], [2.34, 8.15, 10.43], [6.64, 8.73, 10.03], [0.31, 0.79, 7.12], [1.34, 5.67, 4.91], [5.44, 3.7, 4.18], [3.96, 2.7, 5.71], [2.59, 6.87, 3.37], [1.66, 8.65, 1.89]]}}, "density": {"method": "The volume that VASP's r²SCAN gave after the learned potential's quench.", "known_error": "Against 31 measured amorphous metals it was 3% high on average, and its root-mean-square error in a change was 9%.", "g_per_cm3": 9.88}}